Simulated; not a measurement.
{"formula": "K8At5Br3", "space_group": "R-3m", "property": "point defect", "of": {"defect": "K vacancy", "site": ["K", "18h", 0.1609, 0.8391, 0.5891]}, "method": {"name": "HSE06 supercell at one k-point, with the atoms held where r²SCAN+rVV10 left them after a search in PBEsol, and corrected for its size", "program": "VASP 6.6.1, with our DFT code for the band gap and the permittivities, and pydefect 0.10.1 for the correction", "known_error": "This sort of defect wasn't checked systematically, but donors' levels deeper than 0.1 eV were 0.3 eV from measured ones on average, and anion vacancies' 0.5 eV; it binds localised holes less deeply than our study in r²SCAN, by up to 2 eV in the widest gaps."}, "notes": ["Charges from +1 to −1 were calculated, in a supercell of 48 atoms whose images lie 9.8 Å apart. There, at one mean-value k-point, away from Γ, VASP relaxed nine defect structures with PBEsol, and then, with r²SCAN+rVV10, the best at each charge that the defect held. A relaxation stops, often at its first step in the second functional, once it is predicted to gain under 4 meV more in the first or 8 meV in the second, and that gain is counted. One that runs out of steps may have up to 50 meV left. The size correction (after Kumagai and Oba) uses a static permittivity of 5.1. Of two sites it is on the one that is lowest at a charge of −1, by 0.07 eV in PBEsol. Its other charges were started only there, and on another site its levels may differ.", "The remaining notes are on the crystal's structure and ground state.", "Nearly all the compounds of At from which the hull is built are copies of like elements' compounds, so a missing competing phase is likelier than usual.", "Spin–orbit coupling, left out unless a result names it, is strong in At. In our r²SCAN tests it raised four astatides' formation energies by 0.2 eV per At atom, lowered KAtF₄'s by as much, and narrowed the astatides' gaps by up to 0.9 eV.", "The gap in r²SCAN+rVV10 is typically 20 to 30% too narrow, by our tests.", "With spin–orbit coupling a gap in r²SCAN+rVV10 is usually too narrow, so it needn't be nearer the real one than the gap without."], "caution": "Some of these results are doubtful; see the notes after them.", "structure": {"cell": {"a": 9.811, "c": 24.129}, "sites": [["K", "6c", 0, 0, 0.2579], ["K", "18h", 0.1609, 0.8391, 0.5891], ["At", "3a", 0, 0, 0], ["At", "3b", 0, 0, 0.5], ["At", "9d", 0.5, 0, 0.5], ["Br", "9e", 0.5, 0, 0]], "relaxed_in": "r²SCAN+rVV10", "starting_structure": "a guess, made by putting other elements into another crystal's structure, with its cell estimated from like compounds, by learned potentials and a fit to DFT's volumes"}, "values": {"host_band_gap_eV": 4.01, "stable_charges": [1, -1], "transition_levels": [{"charges": "+1/-1", "above_valence_band_eV": 1.24, "below_conduction_band_eV": 2.78}]}, "ground_state": {"method": "r²SCAN+rVV10", "program": "our DFT code", "energy_above_hull_meV_per_atom": 15, "magnetic_order": "none"}, "notes_on_the_results": {"notes": ["VASP then ran HSE06 on three of the defect's structures and on the perfect cell, with the atoms held. Those are the states that were stable in r²SCAN or might become so, and the hybrid hasn't tested any other charge. The valence-band top is the perfect cell's highest level, moved by r²SCAN's step from its k-point to the true top, and the gap of 4.0 eV is HSE06's by our DFT code. These values leave out spin–orbit coupling, which narrows the ground state's gap by 0.81 eV.", "As the Fermi level rises through the gap, the defect's charge goes from +1 to −1. (+1/−1) lies 1.24 eV above the valence-band top and 2.78 eV below the conduction-band bottom. It takes more than one electron at once (negative U), and there the charge 0 lies 0.43 eV higher.", "Counting from the valence-band top, the study from r²SCAN+rVV10's energies, in the same gap, has (+1/0) unsettled at 0.49 eV; (0/−1) at 1.62 eV. That study's energy at a charge of 0 isn't plain r²SCAN's, whose self-interaction tends to spread a carrier. The trapped hole's energy is taken from its orbital, as calculated in the same structure without that carrier.", "At a charge of −1, its 2 nearest Br (at first 3.36 Å away) move about 0.25 Å outwards, and its 4 nearest At (at first 3.48 to 3.60 Å away) move by up to 0.3 Å inwards. At a charge of +1, one At atom nearby moves 3.9 Å, into the empty site, and then has 2 At at 3.22 Å and 1 K at 3.53 Å, and 3 atoms have between them formed 3 At–At bonds of 3.21 to 3.40 Å.", "With self-interaction taken out, the study in r²SCAN traps a hole 1.62 eV from the valence-band top, at a charge of 0. Methods can differ by half an eV or more on such a carrier, even on one structure.", "At a charge of +1 it has in effect become At on K's site beside a vacancy of At. No barrier to that change was calculated, so a plain vacancy may persist, with other levels. Only the nearest neighbours are listed, so longer bonds may be left out.", "HSE06 often makes so wide a gap too narrow, by a few tenths of an eV or, in the widest, by over 2 eV, so levels may lie further from one edge or both than is given, and one just inside the true gap may be missed."]}, "run_times": {"this_property": ["Our DFT code, r²SCAN single point, 2 runs (16 atoms): 23 s (16 k-points) and 52 s (4×4×4 k-mesh) on 4 vCPUs (Intel Xeon).", "Our DFT code, r²SCAN single point with band energies (16 atoms, 16 k-points, bands at 26 k-points): 18 s on 16 vCPUs (Intel Xeon).", "Our DFT code, r²SCAN single point with band energies, 2 runs (16 atoms): 22 s (16 k-points, bands at 3 k-points) and 43 s (3×3×3 k-mesh, bands at 4 k-points) on 4 vCPUs (Intel Xeon).", "Our DFT code, HSE06 single point (16 atoms, 2×2×2 k-mesh): 39 s on 16 vCPUs (AMD EPYC).", "Our DFT code, r²SCAN DFPT Γ-point phonons, permittivity and Born charges with their ground state (16 atoms, 16 k-points, 144-point k-mesh for the field's response in a reduced basis): 12 min on 16 vCPUs (Intel Xeon).", "pydefect, finite-size charge corrections, 19 runs: 2 to 3 s each on 4 vCPUs, summing to 52 s.", "Its runs, timed or not, include those on the perfect crystal, and the semilocal search for the defect's structures."]}}